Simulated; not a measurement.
{"formula": "Sn2Ta2O7", "space_group": "Fd-3m", "property": "dielectric response", "method": {"name": "r²SCAN perturbation theory, at 0 K", "program": "dft", "known_error": "In our tests against measurements, in r²SCAN, electronic permittivities over 5, in transition metals' compounds, were typically 16% too high (12 crystals)."}, "notes": ["The indices and the reflectance, at normal incidence, hold well below the gap and above the vibrations, and the polarisability is by Clausius and Mossotti's relation.", "Tensors have x along a and y in the plane of a and b, and a Born tensor is that of the atom at its site's listed position, with a row for each direction of the field. An element's sites are numbered in the structure's order.", "The listed frequencies are harmonic, at Γ and transverse, with each degenerate set given once, and a negative one is imaginary. Stability away from Γ wasn't calculated.", "The values leave out spin–orbit coupling.", "The remaining notes are on the crystal's structure and ground state.", "The gap in r²SCAN is typically 20 to 30% too narrow, by our tests."], "structure": {"origin_choice": 2, "cell": {"a": 10.629}, "sites": [["Sn", "16c", 0, 0, 0], ["Ta", "16d", 0.5, 0.5, 0.5], ["O", "8a", 0.125, 0.125, 0.125], ["O", "48f", 0.4377, 0.125, 0.125]], "relaxed_in": "r²SCAN", "starting_structure": "a calculated one from the Materials Project"}, "values": {"static_permittivity": null, "electronic_permittivity": 7.07, "ionic_permittivity": null, "refractive_index": 2.66, "principal_refractive_indices": [2.66, 2.66, 2.66], "birefringence": 0.0, "reflectance_below_the_gap": 0.206, "electronic_polarisability_Å3_per_formula_unit": 24.0, "static_permittivity_tensor": null, "electronic_permittivity_tensor": [[7.07, 0, 0], [0, 7.07, 0], [0, 0, 7.07]], "born_charges_e": [{"site": "Sn", "mean": 3.66, "tensor": [[3.66, 0.86, 0.86], [0.86, 3.66, 0.86], [0.86, 0.86, 3.66]]}, {"site": "Ta", "mean": 8.04, "tensor": [[8.04, 0.29, 0.29], [0.29, 8.04, 0.29], [0.29, 0.29, 8.04]]}, {"site": "O1", "mean": -3.1}, {"site": "O2", "mean": -3.38, "tensor": [[-2.43, 0, 0], [0, -3.86, -2.04], [0, -2.04, -3.86]]}], "infrared_active_frequencies_cm-1": [-268, -29, 88, 111, 280, 314, 480], "permittivity_that_each_adds": null, "other_optical_frequencies_cm-1": [-49, 48, 66, 130, 160, 216, 230, 264, 289, 321, 324, 338, 385, 437, 481, 505, 620, 863], "highest_polar_longitudinal_frequency_cm-1": 657}, "ground_state": {"method": "r²SCAN", "program": "dft", "energy_above_hull_meV_per_atom": 137, "magnetic_order": "none"}, "notes_on_the_results": {"notes": ["The static permittivity is too unsure to count as a result. A vibration at Γ is imaginary, at 268i cm⁻¹, so in r²SCAN the crystal would distort, unless zero-point motion or heat holds it. The ions' response holds only at a minimum. Moving the atoms along the vibration at 268i cm⁻¹ would lower the space group to I4_1md, R3m or Ima2, or further, depending on how its components are combined. From the electrons and the real vibrations alone, the static permittivity would be 95.0.", "The lowest optical vibration's kinetic energy is 90% O and 10% Sn, and the highest one's 100% O.", "By site, the lowest vibration's kinetic energy is 87% O1 and 10% Sn.", "The structure's symmetry forbids piezoelectricity."]}, "run_times": {"this_property": ["r²SCAN DFPT Γ-point phonons, permittivity and Born charges with their ground state (22 atoms, 4×4×4 k-mesh, further k-points of its own for the field's response): 57 s on 16 vCPUs (AMD EPYC)."]}}